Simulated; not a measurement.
{"formula": "Cs2CrO4", "space_group": "Pnma", "property": "relaxed structure and ground state", "method": {"name": "B3LYP", "program": "dft", "in_general": "The crystal is relaxed with density functional theory in a plane-wave PAW code, using B3LYP, a hybrid functional that was fitted to molecules, with a fifth of exact exchange, with spin. DFT starts from a learned potential's guess (PET-MAD or PET-OMat) where that lies near the starting structure, and from the starting structure too where the guess goes far. A few collinear magnetic orders are tried wherever a moment survives, and the relaxation keeps the starting symmetry unless such an order lowers it. All this is at 0 K, for perfectly ordered crystals, without zero-point energy, spin–orbit coupling, a Hubbard U or long-range dispersion forces. Here r²SCAN relaxes each crystal first and searches its magnetic orders. B3LYP then relaxes it again on a coarser k-mesh, and its energy is corrected to the usual mesh by the change that r²SCAN shows between the two. In HSE06, where we tested it, that leaves an error of about 2 meV per atom in an insulator, and up to 20 in a metal. Where both functionals give a crystal no moments and a gap of over 0.15 eV, and r²SCAN shows that the coarser mesh displaces its structure, that is corrected in the same way."}, "structure": {"cell": {"a": 8.597, "b": 6.478, "c": 11.532}, "sites": [["Cs", "4c", 0.0051, 0.25, 0.1985], ["Cs", "4c", 0.3268, 0.25, 0.9172], ["Cr", "4c", 0.271, 0.25, 0.5818], ["O", "4c", 0.205, 0.25, 0.4477], ["O", "4c", 0.461, 0.25, 0.5804], ["O", "8d", 0.2081, 0.0422, 0.6486]], "relaxed_in": "B3LYP", "starting_structure": "a measured one from the Crystallography Open Database", "before_relaxation": {"space_group": "Pnma", "cell": {"a": 8.363, "b": 6.226, "c": 11.135}, "sites": [["Cs", "4c", 0.019, 0.25, 0.2], ["Cs", "4c", 0.322, 0.25, 0.917], ["Cr", "4c", 0.242, 0.25, 0.583], ["O", "4c", 0.178, 0.25, 0.447], ["O", "4c", 0.433, 0.25, 0.583], ["O", "8d", 0.178, 0.039, 0.65]]}}, "values": {"volume_Å3_per_atom": 22.93, "density_g_per_cm3": 3.95, "formation_energy_eV_per_atom": -2.063, "band_gap_eV": 4.99, "least_direct_gap_eV": 4.99, "magnetic_order": "none"}, "measured": ["Measured at an unlisted temperature: a = 8.363 Å, b = 6.226 Å and c = 11.135 Å (Miller, Zeitschrift für Kristallographie, 1938; COD 1010443). Cells that old were often given in kX units, and so may be 0.2% too short. The relaxed volume is 10.8% larger. In the measured cell, the relaxed fractional coordinates put every atom within 0.26 Å of its measured place."], "notes_on_the_results": {"notes": ["Relaxed Cs₂CrO₄: space group Pnma, 28 atoms in the primitive cell, 22.93 Å³ per atom, 3.95 g/cm³", "Neighbours: Cs1 has 9 O at 3.08 to 3.53 Å. Cs2 has 10 O at 3.14 to 3.62 Å [1 more O at 4.05 Å]. Cr has 4 O (1 at 1.63, 2 at 1.64 and 1 at 1.65 Å) [CrO₄ tetrahedron]. O1 has 1 Cr at 1.65 Å and 5 Cs at 3.08 to 3.61 Å. O2 has 1 Cr at 1.63 Å and 4 Cs (1 at 3.14, 1 at 3.24 and 2 at 3.53 Å). O3 has 1 Cr at 1.64 Å and 5 Cs at 3.16 to 3.62 Å. The shortest Cs–Cr distance is 3.81 Å.", "DFT ends in this structure both from the starting structure and from a learned potential's guess. Those two relaxations were in r²SCAN, from whose result B3LYP went on.", "Formation energy: −2.063 eV per atom, from bcc Cs (space group Im-3m), antiferromagnetic bcc Cr (space group Im-3m) and O₂ molecules.", "Magnetism: no moments. No lower state with moments came from a search in r²SCAN, or from a start with high spins in B3LYP.", "r²SCAN had relaxed the crystal to 21.31 Å³ per atom.", "Band gap (B3LYP): 4.99 eV, direct, at Γ. The valence bands are as high at a point near k = (0, 0.2, 0.06), to within 0.01 eV. On this structure r²SCAN's gap is 3.52 eV, and direct. Here k is in the reciprocal axes of the conventional cell."]}, "run_times": {"this_calculation": ["The learned potential PET-OMat, first guess at the structure, which DFT may not use (28 atoms): 9 s on 4 vCPUs (AMD EPYC).", "r²SCAN single point, 3 runs (28 atoms): from 13 s (8 k-points) to 80 s (16 k-points, spin-polarised) on 4 vCPUs (AMD EPYC), summing to 2.9 min.", "r²SCAN single point, 2 runs (28 atoms, 72 k-points): 6 to 8 s each on 16 vCPUs (AMD EPYC).", "r²SCAN relaxation, 2 runs (28 atoms, 5 steps): 7 s (12 k-points) and 8 s (18 k-points) on 16 vCPUs (AMD EPYC).", "B3LYP single point, 2 runs (28 atoms, 8 k-points): 16 s and 35 s (spin-polarised) on 16 vCPUs (AMD EPYC).", "PBEsol+U single point (28 atoms, 4 k-points, spin-polarised): 32 s on 4 vCPUs (AMD EPYC).", "B3LYP single point (28 atoms, 8 k-points, spin-polarised): 5.2 min on 16 vCPUs (Intel Xeon).", "B3LYP relaxation (28 atoms, 8 k-points, 8 steps): 78 s on 16 vCPUs (AMD EPYC).", "r²SCAN single point with band energies, 2 runs (28 atoms, 18 k-points): 22 s (bands at 19 k-points) and 34 s (bands at 54 k-points) on 16 vCPUs (Intel Xeon).", "B3LYP single point with band energies (28 atoms, 12 k-points, bands at 3 k-points): 25 s on 16 vCPUs (AMD EPYC).", "Together these used 2.7 vCPU-hours."]}}